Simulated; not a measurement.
{"formula": "HfCr4Al", "space_group": "F-43m", "property": "relaxed structure and formation energy", "method": {"name": "r²SCAN", "program": "dft", "known_error": "On magnetic metals in our tests, it missed measured formation enthalpies by 0.08 eV per atom and volumes by 2% on average. Its competing phases and elements may have used any of our builds. Put on one zero, their energies agreed within 0.13 meV per atom in nine of ten, but about one magnetic run in fifty ended in another state."}, "notes": ["A learned potential took the relaxation's first steps, and DFT finished it. No distortion of lower symmetry was looked for, except any that an order of spins or orbitals brings, so the crystal may be unstable against one.", "The values with spin–orbit coupling rest on a further run, with no atom moved and the spins started along c. All the others leave it out.", "The hull is built from a list of measured and predicted phases of these elements, in the same method. Most of those were relaxed by a learned potential and then loosely by DFT, which in a few left the potential's cell as it was.", "In our tests the cohesive energies of 22 transition metals missed by 0.4 eV per atom on average, and a compound carries its elements' errors in proportion.", "The states at the Fermi level are averaged over about 0.1 eV.", "The formation energy is relative to hcp Hf, antiferromagnetic bcc Cr and fcc Al.", "Our list of phases has no other structure of this formula, so none was compared.", "r²SCAN puts the magnetic metals Cr, Fe and Co too low in energy beside many of their compounds, so one that has been made can seem unstable, most of all where that element is among its competing phases. In our tests, the formation energies of CoSb, Co₂P, Zr₂Co, HfCo₂, FeGe, FeSi and Cr₃Si lay about 0.1 to 0.2 eV per atom above measured ones, but those of Pt's alloys with Cr or Fe (CrPt₃, FePt, FePt₃ and Fe₃Pt) lay about as far below.", "r²SCAN can give a metal moments that are too large, or that the real one lacks, and can choose the wrong order."], "caution": "Some of these results are doubtful; see the notes after them.", "structure": {"cell": {"a": 7.158}, "sites": [["Hf", "4a", 0, 0, 0], ["Cr", "16e", 0.6245, 0.6245, 0.6245], ["Al", "4c", 0.25, 0.25, 0.25]], "relaxed_in": "r²SCAN", "before_relaxation": {"source": "a calculated one from the Alexandria database", "space_group": "F-43m", "cell": {"a": 6.936}, "sites": [["Hf", "4a", 0, 0, 0], ["Cr", "16e", 0.624, 0.624, 0.624], ["Al", "4c", 0.25, 0.25, 0.25]]}}, "values": {"formation_energy_eV_per_atom": 0.131, "energy_above_hull_meV_per_atom": 289, "cohesive_energy_eV_per_atom": 3.85, "band_gap_eV": 0.0, "states_at_fermi_level_per_eV_per_atom": 1.05, "unenhanced_sommerfeld_coefficient_mJ_per_K2_per_mol_of_atoms": 2.49, "density_g_per_cm3": 7.49, "volume_Å3_per_atom": 15.28, "magnetic_order": "antiferromagnetic", "kind_of_order_is_decided_in_this_method": true, "net_moment_μB_per_formula_unit": 0.0, "formation_energy_with_spin_orbit_eV_per_atom": 0.13, "band_gap_with_spin_orbit_eV": 0.0, "states_at_fermi_level_with_spin_orbit_per_eV_per_atom": 1.04, "dimensions_of_bonding": 3, "is_polar": false, "nearest_neighbours_Å": {"Cr–Cr": 2.52, "Cr–Al": 2.97, "Hf–Cr": 2.97}, "neighbours": {"Hf": "12 Cr at 2.97 Å and 4 Al at 3.10 Å", "Cr": "6 Cr (3 at 2.52 and 3 at 2.54 Å), 3 Al at 2.97 Å and 3 Hf at 2.97 Å [icosahedron]", "Al": "12 Cr at 2.97 Å and 4 Hf at 3.10 Å"}, "lowest_mixture_of_other_formulas": [{"formula": "Cr", "share_of_atoms": 0.667}, {"formula": "Hf6Al7", "space_group": "R-3m", "share_of_atoms": 0.217, "formation_energy_eV_per_atom": -0.489, "structure_is_from": "Alexandria"}, {"formula": "Hf4Al3", "space_group": "P6/mmm", "share_of_atoms": 0.117, "formation_energy_eV_per_atom": -0.446, "structure_is_from": "the Materials Project"}], "energy_above_that_mixture_meV_per_atom": 289}, "notes_on_the_results": {"notes": ["In its magnetic order, a distortion strains the crystal by up to 2.1% and shifts atoms by up to 0.09 Å, which is averaged out in the structure that is given."]}, "run_times": {"relaxation_and_ground_state": ["The learned potential PET-OMat, first guess at the structure, which DFT may not use (6 atoms): 9 s on 4 vCPUs (Intel Xeon).", "r²SCAN single point, 23 runs: from 6 s (6 atoms, 5×5×5 k-mesh, spin-polarised) to 70 s (12 atoms, 256 k-points, spin-polarised, light settings) on 4 vCPUs, summing to 10 min.", "r²SCAN single point, 3 runs (12 atoms, spin-polarised): from 10 s (256 k-points, light settings) to 36 s (500 k-points) on 16 vCPUs, summing to 67 s.", "r²SCAN relaxation, 2 runs (6 atoms, 4 steps): 8 s (432 k-points) and 9 s (8×8×8 k-mesh) on 4 vCPUs.", "r²SCAN relaxation, 3 runs (spin-polarised): from 16 s (6 atoms, 8×8×8 k-mesh, 6 steps) to 31 s (12 atoms, 192 k-points, 6 steps) on 16 vCPUs (AMD EPYC), summing to 75 s.", "r²SCAN single point with band energies (12 atoms, 500 k-points, bands at 215 k-points, spin-polarised): 51 s on 16 vCPUs (AMD EPYC).", "r²SCAN single point with density of states (12 atoms, 108 k-points, 864-point k-mesh for the density of states, spin-polarised): 26 s on 16 vCPUs (AMD EPYC).", "r²SCAN+SOC single point with density of states (12 atoms, 108 k-points, 864-point k-mesh for the density of states): 58 s on 16 vCPUs (AMD EPYC).", "Together these used 2.0 vCPU-hours."]}}